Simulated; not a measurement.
{"formula": "MgCdSi2P4", "space_group": "I-4", "property": "Seebeck coefficient against doping and temperature", "of": {"carriers": "holes"}, "method": {"name": "Boltzmann equation at a constant relaxation time, on HSE06's bands with spin–orbit coupling, as our own script fitted them to its levels and r²SCAN's", "program": "The DFT code and BoltzTraP2 26.3.1"}, "notes": ["BoltzTraP2 interpolated the bands from 304 k-points that symmetry leaves distinct, and misses further points near the edges by about 2 meV.", "Each mass is that of one parabolic band with as many holes and the same conductivity or Seebeck coefficient.", "The values without an axis are for grains of all orientations side by side.", "While one sign of carrier conducts, the coefficient depends on how the relaxation time changes with energy, and not on its length. The second set of values has scattering in proportion to the density of states, which in doped crystals missed measurements by more, nearly always falling short, and sometimes had the wrong sign.", "Doping only moves the Fermi level in the static crystal's bands, which is crude at 10²¹ per cm³. Phonon drag and polarons are left out, and whether the crystal can be so doped or so heated isn't calculated.", "The remaining notes are on the crystal's structure and ground state.", "The gap in r²SCAN is typically 20 to 30% too narrow, by our tests."], "caution": "Some of these results are doubtful; see the notes after them.", "structure": {"cell": {"a": 5.702, "c": 10.355}, "sites": [["Mg", "2a", 0, 0, 0], ["Cd", "2c", 0, 0.5, 0.25], ["Si", "2b", 0, 0, 0.5], ["Si", "2d", 0, 0.5, 0.75], ["P", "8g", 0.2056, 0.253, 0.6231]], "relaxed_in": "r²SCAN", "starting_structure": "a calculated one from the Open Quantum Materials Database"}, "values": {"net_doping_per_cm3": [1e+18, 1e+19, 1e+20, 1e+21], "seebeck_coefficient_microvolt_per_K": {"300 K": [494, 317, 212, 110], "600 K": [713, 516, 328, 157], "900 K": [771, 572, 376, 185]}, "seebeck_coefficient_with_scattering_by_density_of_states_microvolt_per_K": {"300 K": [335, 151, 27, 34], "600 K": [516, 320, 143, 55], "900 K": [621, 424, 234, 91]}, "seebeck_coefficient_by_axis_microvolt_per_K": {"a": {"300 K": [517, 338, 220, 111], "600 K": [720, 523, 333, 158], "900 K": [774, 575, 378, 186]}, "c": {"300 K": [461, 285, 194, 109], "600 K": [698, 502, 318, 155], "900 K": [764, 566, 370, 182]}}, "conductivity_over_relaxation_time_1e18_per_ohm_m_s": {"300 K": [0.048, 0.46, 3.9, 31], "600 K": [0.032, 0.32, 3.1, 26], "900 K": [0.024, 0.24, 2.4, 21]}, "conductivity_over_relaxation_time_by_axis_1e18_per_ohm_m_s": {"a": {"300 K": [0.042, 0.42, 3.9, 33], "600 K": [0.032, 0.32, 3.1, 27], "900 K": [0.025, 0.25, 2.5, 22]}, "c": {"300 K": [0.059, 0.54, 4.0, 29], "600 K": [0.032, 0.31, 3.0, 24], "900 K": [0.023, 0.23, 2.3, 20]}}, "fermi_level_below_the_valence_band_top_eV": {"300 K": [-0.06, 0.0, 0.08, 0.18], "600 K": [-0.24, -0.12, 0.0, 0.15], "900 K": [-0.46, -0.28, -0.1, 0.1]}, "conductivity_mass_in_electron_masses": {"300 K": [0.59, 0.62, 0.72, 0.89], "600 K": [0.89, 0.89, 0.92, 1.1], "900 K": [1.2, 1.2, 1.2, 1.3]}, "seebeck_mass_in_electron_masses": {"300 K": [1.0, 1.2, 2.3, 4.1], "600 K": [2.7, 2.8, 3.0, 3.3], "900 K": [2.9, 2.9, 2.9, 2.8]}, "highest_power_factor_over_relaxation_time_1e10_W_per_m_K2_s": {"300 K": 39, "600 K": 65, "900 K": 73}, "doping_at_that_power_factor_per_cm3": {"300 K": 8e+20, "600 K": 9e+20, "900 K": 1e+21}, "seebeck_coefficient_at_that_power_factor_microvolt_per_K": {"300 K": 123, "600 K": 169, "900 K": 185}, "gap_of_these_bands_eV": 2.11}, "ground_state": {"method": "r²SCAN", "program": "dft", "energy_above_hull_meV_per_atom": 0, "magnetic_order": "none"}, "notes_on_the_results": {"notes": ["The bands are r²SCAN's, corrected by a fit to HSE06's own levels at 56 k-points. Near the edges the fit misses a point that is left out of it by about 2 meV, on average.", "The bands have a gap of 2.11 eV, against a gap of 1.72 eV in r²SCAN with spin–orbit coupling.", "Within 0.3 eV of their top, the valence bands have maxima at Γ (one valley), at a point near k = (0.04, 0.62, 0) (4 valleys, 0.11 eV lower), at Γ (one valley, 0.21 eV lower) and at Γ (one valley, 0.27 eV lower). Here k is in the reciprocal axes of the conventional cell. Valleys with a barrier of under 15 meV between them count as one.", "The highest power factor is sought among the dopings of 10¹⁷ to 10²¹ per cm³ that give the coefficient the carriers' own sign, and leave the Fermi level within 0.5 eV of the gap. At 900 K it is still rising at one of those limits."], "on_the_method": {"known_error": "In our only tests with gaps over 1 eV in r²SCAN, on three oxides and TiCoSb, whose gaps reach 2.2 eV, it fell short of all 14 measured coefficients, typically by a third."}}, "run_times": {"this_property": ["r²SCAN+SOC single point with band energies, 3 runs (8 atoms, 4×4×4 k-mesh): from 15 s (bands at 39 k-points) to 30 s (bands at 172 k-points) on 16 vCPUs (AMD EPYC), summing to 71 s.", "r²SCAN+SOC single point with band energies (8 atoms, 4×4×4 k-mesh, bands at 8 k-points): 18 s on 4 vCPUs (AMD EPYC).", "Gaussian-process model of a hybrid's correction to the bands, 3 runs: 2 s each on 4 vCPUs, summing to 6 s.", "HSE06+SOC single point with band energies, 2 runs (8 atoms, 32 k-points, light settings): 1.9 min (bands at 20 k-points) and 2.8 min (bands at 28 k-points) on 16 vCPUs (AMD EPYC).", "BoltzTraP2, band interpolation and Boltzmann transport (8 atoms, 16 bands, 304 irreducible k-points): 7 s on 4 vCPUs (AMD EPYC).", "BoltzTraP2, band interpolation and search for valleys (8 atoms, 16 bands, 304 irreducible k-points): 4 s on 4 vCPUs (AMD EPYC).", "Together these used 96 vCPU-minutes."]}}